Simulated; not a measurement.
{"formula": "LaSc5", "space_group": "Cm", "property": "magnetic moments under pressure", "method": {"name": "r²SCAN, from cells of slightly less and more volume with the shape and atoms relaxed, at 0 K", "program": "dft", "known_error": "In our tests of r²SCAN on three strongly magnetic metals, the net moment's fall with pressure was within 12% of the measured one in two of them, but three times too small in YFe₂, and in 29 crystals whose d ln m/d ln V was 1 or more, another meta-GGA found no magnetic order in half, and typically differed by a factor of two in the rest."}, "notes": ["The remaining notes are on the crystal's structure and ground state.", "r²SCAN can give a metal moments that are too large, or that the real one lacks, and can choose the wrong order."], "values": {"log_moment_slope_with_log_volume": 1.65, "hydrostatic_bulk_modulus_GPa": 46.5}, "structure": {"cell": {"a": 12.247, "b": 3.402, "c": 7.978, "beta": 103.98}, "sites": [["La", "2a", 0, 0, 0], ["Sc", "2a", 0.0579, 0, 0.5931], ["Sc", "2a", 0.3289, 0, 0.6471], ["Sc", "2a", 0.3835, 0, 0.2775], ["Sc", "2a", 0.675, 0, 0.333], ["Sc", "2a", 0.7256, 0, 0.9251]], "relaxed_in": "r²SCAN", "starting_structure": "a calculated one from the Alexandria database"}, "ground_state": {"method": "r²SCAN", "program": "dft", "energy_above_hull_meV_per_atom": 65, "magnetic_order": "antiferromagnetic"}, "notes_on_the_results": {"notes": ["With 2% less and more volume (steps of 0.02 in ln V), and the shape and atoms relaxed, in the same magnetic order, the pressure changes by +0.96 and −0.90 GPa, which is a bulk modulus of 46.5 GPa. Each 1% of volume changes a by 0.38%, b by 0.28% and c by 0.34%, and the angles too.", "The integral of the spin density's size, which is 0.40 μB per atom, changes by −3.35% when squeezed and by +3.27% when stretched, so d ln m/d ln V is 1.65."]}, "run_times": {"this_property": ["r²SCAN relaxation in a fixed cell, 9 runs (12 atoms, 288 k-points, spin-polarised): from 49 s (1 step) to 2.8 min (2 steps) on 16 vCPUs, summing to 17 min."]}}